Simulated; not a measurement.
{"formula": "MgHfAs2", "space_group": "R-3m", "property": "electric field gradients and quadrupole couplings", "method": {"name": "r²SCAN", "program": "dft", "known_error": "In our tests on 74 crystals, 83 quadrupole couplings of various elements lay typically 10% from the measured ones, and within 25% four times in five, though small ones can be far off."}, "notes": ["The gradients are for atoms at rest. Vzz is the tensor's principal value of largest size. A coupling is the size of eQVzz/h, for the isotope's tabulated quadrupole moment Q (Stone, IAEA, INDC(NDS)-0833, 2021).", "Spin–orbit coupling is left out, which can move the gradients at and beside Hf. In our tests it moved some heavy elements' by next to nothing, and Bi's in Bi₂Se₃ by over half."], "caution": "Some of these results are doubtful; see the notes after them.", "structure": {"cell": {"a": 3.848, "c": 19.213}, "sites": [["Mg", "3a", 0, 0, 0], ["Hf", "3b", 0, 0, 0.5], ["As", "6c", 0, 0, 0.2481]], "relaxed_in": "r²SCAN", "starting_structure": "a calculated one from the Alexandria database"}, "values": {"sites": {"Mg": {"Vzz_1e21_V_per_m2": 0.16, "asymmetry": 0.0, "isotope": "25Mg", "quadrupole_coupling_size_MHz": 0.773, "highest_NQR_line_MHz": 0.232}, "Hf": {"Vzz_1e21_V_per_m2": -4.03, "asymmetry": 0.0, "isotope": "177Hf", "quadrupole_coupling_size_MHz": 329, "highest_NQR_line_MHz": 70.4}, "As": {"Vzz_1e21_V_per_m2": -0.62, "asymmetry": 0.0, "Vzz_axis": "along c", "isotope": "75As", "quadrupole_coupling_size_MHz": 4.68, "highest_NQR_line_MHz": 2.34}}}, "ground_state": {"method": "r²SCAN", "program": "dft", "energy_above_hull_meV_per_atom": 0, "magnetic_order": "none"}, "notes_on_the_results": {"notes": ["By Löwdin's projections, As's p orbital along the axis of Vzz holds 1.47 electrons, and the two across it 1.44 each on average. These counts move charge from anions to cations, so they compare only between sites with like neighbours, and to about 0.03 electron. In our tests an imbalance of under 0.2 electron followed the gradient poorly.", "At Mg and Hf, a coarser mesh of k-points may change the gradient by up to a quarter, or by 0.04 × 10²¹ V/m² where it is small."]}, "run_times": {"this_property": ["r²SCAN single point with electric field gradients (4 atoms, 13,500 k-points): 23 s on 16 vCPUs (AMD EPYC).", "r²SCAN single point with electric field gradients (4 atoms, 5,324 k-points): 32 s on 4 vCPUs (AMD EPYC).", "r²SCAN single point (4 atoms, 2,916 k-points): 27 s on 4 vCPUs (AMD EPYC).", "Together these used 10 vCPU-minutes."]}}